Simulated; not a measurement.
{"formula": "C34H32N2S2", "space_group": "P-1", "property": "orbital make-up of the electronic states", "method": {"name": "r²SCAN+rVV10, with Löwdin's projections of the states", "program": "our DFT code", "known_error": "In our tests on 61 crystals, our DFT code and VASP agreed within 0.05 eV on a centre and 1 point on a share nine times in ten, but another choice of orbitals often changes a share by 10 to 60% of itself, and typically moves a centre by 0.1 eV, or by 0.3 for an early metal's d and 0.7 for a metal's p."}, "notes": ["Our DFT code projects the states on free atoms' orbitals, made orthogonal by Löwdin's method, and our own script averages over energy, so counts and shares are approximate.", "A shell's centre is the mean energy of the middle 80% of its filled states, over all its element's atoms, and its marks are the means around their 10% and 90% points. Its count includes its share of the bonds, so a formally empty shell has one too.", "Energies are from the valence-band top, and states are counted down to −12 eV. A shell may have gaps between its marks, so its centre is a mean and needn't be a level. Weight in a distant band can pull a mark far out, and the centre too.", "The shares of the highest filled and the lowest empty state are means over any states that are degenerate with them. Those within 0.3 eV can differ, since a flatter band nearby can outweigh that state.", "The rest of the states lies in shells that aren't named, such as most elements' outer s, or in no orbital, as between the atoms."], "caution": "Some of these results are doubtful; see the notes after them.", "structure": {"cell": {"a": 7.536, "b": 9.48, "c": 9.648, "alpha": 84.47, "beta": 75.62, "gamma": 81.89}, "sites": [["C", "2i", 0.0258, 0.3558, 0.0503], ["C", "2i", 0.0455, 0.6119, 0.0726], ["C", "2i", 0.0633, 0.2212, 0.1227], ["C", "2i", 0.0695, 0.4689, 0.1189], ["C", "2i", 0.0803, 0.1927, 0.7741], ["C", "2i", 0.1317, 0.2296, 0.2407], ["C", "2i", 0.1799, 0.1148, 0.3316], ["C", "2i", 0.2105, 0.2819, 0.6676], ["C", "2i", 0.2216, 0.0107, 0.4063], ["C", "2i", 0.2396, 0.796, 0.0792], ["C", "2i", 0.2511, 0.7513, 0.4538], ["C", "2i", 0.2728, 0.8875, 0.489], ["C", "2i", 0.3048, 0.6307, 0.5336], ["C", "2i", 0.3492, 0.8981, 0.6058], ["C", "2i", 0.3803, 0.6425, 0.6492], ["C", "2i", 0.4023, 0.7766, 0.6845], ["C", "2i", 0.4215, 0.6992, 0.0505], ["H", "2i", 0.0338, 0.1153, 0.718], ["H", "2i", 0.0396, 0.1201, 0.0921], ["H", "2i", 0.153, 0.1307, 0.8507], ["H", "2i", 0.1401, 0.3377, 0.5883], ["H", "2i", 0.1923, 0.7399, 0.3644], ["H", "2i", 0.2178, 0.852, 0.9781], ["H", "2i", 0.2447, 0.8781, 0.1499], ["H", "2i", 0.256, 0.3612, 0.7216], ["H", "2i", 0.2878, 0.5268, 0.5049], ["H", "2i", 0.3333, 0.2167, 0.611], ["H", "2i", 0.3693, 1.0018, 0.6327], ["H", "2i", 0.4235, 0.5478, 0.7107], ["H", "2i", 0.421, 0.6158, 0.9799], ["H", "2i", 0.4473, 0.6476, 0.1511], ["H", "2i", 0.4637, 0.7867, 0.7726], ["H", "2i", 0.4642, 0.2398, 1.0005], ["N", "2i", 0.0854, 0.7169, 0.1535], ["S", "2i", 0.1546, 0.4061, 0.2677]], "relaxed_in": "r²SCAN+rVV10", "starting_structure": "a measured one from the Crystallography Open Database"}, "values": {"filled_shells": {"C 2p": {"electrons_per_atom": 2.8, "centre_eV": -5.24, "lower_mark_eV": -9.6, "upper_mark_eV": -1.7}, "H 1s": {"electrons_per_atom": 0.7, "centre_eV": -5.87, "lower_mark_eV": -10.5, "upper_mark_eV": -3.5}, "N 2p": {"electrons_per_atom": 3.5, "centre_eV": -4.39, "lower_mark_eV": -9.9, "upper_mark_eV": -0.6}, "S 3p": {"electrons_per_atom": 3.8, "centre_eV": -3.85, "lower_mark_eV": -7.5, "upper_mark_eV": -0.9}}, "shares_within_0.3_eV_of_the_valence_band_top_percent": {"C 2p": 86, "S 3p": 12, "the rest": 1}, "shares_within_0.3_eV_of_the_conduction_band_bottom_percent": {"C 2p": 91, "S 3p": 6, "the rest": 3}, "shares_of_the_highest_filled_state_percent": {"C 2p": 89, "S 3p": 9, "the rest": 1}, "shares_of_the_lowest_empty_state_percent": {"C 2p": 90, "S 3p": 6, "the rest": 3}}, "ground_state": {"method": "r²SCAN+rVV10", "program": "our DFT code", "energy_above_hull_meV_per_atom": 207, "magnetic_order": "none"}, "notes_on_the_results": {"notes": ["What a shell has below the lowest energy that is counted, as in the 2s bands of N, O and F, is left out, so its count can be short. That limit may run through a band here, so the marks and centres of H 1s may depend on it.", "The remaining notes are on the crystal's structure and ground state.", "Its volume ends 8% smaller than in the measured structure from which it began. The calculation leaves out thermal and zero-point expansion.", "In our tests on crystals of molecules, so narrow a gap in r²SCAN+rVV10 was typically 25 to 40% narrower than HSE06's, which may itself be too narrow."]}, "run_times": {"this_property": ["Our DFT code, r²SCAN+rVV10 single point with density of states (70 atoms, 36 k-points, 288-point k-mesh for the density of states): 2.1 min on 16 vCPUs (AMD EPYC)."]}}